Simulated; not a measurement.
{"material": "Re₂P on Ga₂AsSb(001)", "family": "metallic compounds on III–V and II–VI semiconductors", "design": {"semiconductor": "Ga2AsSb", "face": "(001)", "contact": "Re2P"}, "name": "Re₂P on Ga₂AsSb(001)", "semiconductor": "Ga2AsSb", "semiconductor_face": "(001)", "contact": "Re2P", "contact_structure": "relaxed from COD 9009204", "contact_space_group": "Pnma", "spin": "none, so any magnetic order is left out", "terminating_element": null, "segregated_element": null, "method": "Periodic cells of alternating semiconductor and contact, each with two interfaces and its own orientation of the contact, which takes the strain. The learned potential PET-MAD chose each cell's endings and arrangement. Our DFT code then relaxed all but the semiconductor's middle in r²SCAN (PAW, 480 eV). A barrier joins r²SCAN's Fermi level to the bulk's HSE06 band edges through the electrostatic potential in that middle, with spin–orbit coupling in the valence edge. It and the interface energy are means of the cell's two interfaces. The interface energy is against the bulk semiconductor and the strained contact, whose strain energy is the learned potential's, at the chemical potentials given, which are in the middle of any range that is left free, and against the pure element for any added atoms. That with no reservoir has each cell at the potentials that favour it least, of those that the two crystals allow with the difference between the two mixed elements held as given. A relaxation has settled once its forces are under 0.12 eV/Å and the next step promises under 0.03 eV, or once they are under 0.35 eV/Å and two steps have gained under 0.03 eV.", "check_against_measurements": {"summary": "This method failed its comparison with measurements on such contacts. Against 47 published barriers of cleanly laid contacts on III–V crystals, nearly all pure metals and two on an antimony-covered face, it was 0.30 eV off (root mean square), and 0.19 eV too low on average. The difference between two contacts on one crystal was 0.22 eV off, which is worse than the 0.17 eV of predicting none, though the difference between two semiconductors under one metal did beat that. These compounds, the ordered alloys and interface energies are unchecked. So these values are this method's, and aren't known to be a real contact's.", "properties": {}}, "notes": ["with one cell, the barrier is that of the arrangement found, and another search could give a different one", "arsenic's chemical potential is against its layers as r²SCAN relaxed them, which lie much further apart than in grey arsenic", "every interface is clean and at 0 K; the search lets the outer 3 to 4 Å of each crystal mix, which for a reactive metal can take up most or all of the contact, as that may be only 11 Å thick", "the search is short and can miss the lowest arrangement, and the barriers have no image lowering or band bending", "the k-mesh is shifted to leave out the zone's centre, so states at a band's very edge aren't sampled; a negative barrier means that the Fermi level lies in the band, and its size is rough", "VASP supplied the band edges' small steps from the k-mesh to the true extrema, and the spin–orbit shift", "the two mixed elements' chemical potentials differ as the energies of formation of GaAs and GaSb do, or as nearly as the contact allows", "Ga₂AsSb is an ordered crystal, which stands for the alloy with equal parts", "a parent compound's calculated gap is 0.2 to 0.4 eV too narrow, so this crystal's is probably narrower than the real alloy's"], "caution": "Some of these results are doubtful; see the notes after them.", "electron_barrier_eV": -0.01, "hole_barrier_eV": 0.42, "hse06_band_gap_eV": 0.41, "interface_energy_J_per_m2": 1.34, "interface_energy_with_no_reservoir_J_per_m2": 1.62, "values_are": "means over the cells", "cells_without_a_result": 0, "barrier_standard_error_eV": 0.14, "barrier_standard_error_is": "from the 0.14 eV by which such a contact's cells usually scatter", "chemical_potentials_against_the_elements_eV": {"Ga": -0.2, "As": -0.63, "Sb": -0.2, "Re": -0.23, "P": -0.46}, "cells": [{"contact_face": "(101)", "contact_strains_percent": [2.9, 0.2], "area_angstrom2": 69.7, "formula": "As18Ga37P28Re48Sb16", "electron_barrier_eV": -0.01, "hole_barrier_eV": 0.42, "interface_energy_J_per_m2": 1.34, "k_mesh": [4, 2, 1], "largest_force_eV_per_angstrom": 0.114, "relaxation_settled": true, "thickest_mixed_layer_angstrom": 0.0, "contact_atoms": 76, "contact_atoms_over_3.6_angstrom_from_the_semiconductors": 56, "structure_from_the_learned_potential": {"lattice_angstrom": [[4.176, 4.176, 0.0], [-8.351, 8.351, 0.0], [2.717, -2.241, 41.717]], "species": ["Re", "Re", "Re", "Re", "Re", "Re", "Re", "Re", "Re", "Re", "P", "P", "Re", "Re", "P", "P", "P", "P", "As", "As", "Ga", "Ga", "Ga", "Ga", "Sb", "Sb", "Sb", "Sb", "Ga", "Ga", "Ga", "Ga", "As", "As", "As", "As", "Ga", "Ga", "Ga", "Ga", "Sb", "Sb", "Sb", "Sb", "Ga", "Ga", "Ga", "Ga", "As", "As", "As", "As", "Ga", "Ga", "Ga", "Ga", "Sb", "Sb", "Sb", "Sb", "Ga", "Ga", "Ga", "Ga", "As", "As", "As", "As", "Ga", "Ga", "Ga", "Ga", "Sb", "Sb", "Sb", "Sb", "Ga", "Ga", "Ga", "Ga", "As", "As", "As", "As", "Ga", "Ga", "Ga", "Ga", "Ga", "P", "P", "P", "P", "Re", "Re", "P", "P", "Re", "Re", "Re", "Re", "Re", "Re", "Re", "Re", "Re", "Re", "Re", "Re", "P", "P", "Re", "Re", "P", "P", "P", "P", "Re", "Re", "P", "P", "Re", "Re", "Re", "Re", "Re", "Re", "Re", "Re", "Re", "Re", "Re", "Re", "P", "P", "Re", "Re", "P", "P", "P", "P", "Re", "Re", "P", "P", "Re", "Re"], "cartesian_positions_angstrom": [[1.341, 5.005, -16.74], [-0.724, 2.836, -16.673], [-1.582, 5.823, -16.393], [-3.664, 3.706, -16.367], [-3.854, 10.194, -16.064], [-5.931, 8.035, -16.049], [1.8, 2.445, -15.708], [-0.317, 0.334, -15.574], [-3.437, 7.693, -15.161], [-1.355, 9.722, -15.13], [-3.19, 5.327, -14.736], [-0.266, 6.581, -14.534], [-0.002, 4.189, -14.559], [-2.074, 2.125, -14.408], [-7.137, 7.217, -14.154], [-5.073, 9.285, -14.159], [0.281, 1.924, -13.85], [2.217, 4.009, -13.789], [-1.828, 7.923, -13.286], [-1.955, 4.358, -13.017], [2.123, 2.16, -12.171], [-2.12, 10.283, -12.149], [2.115, 6.24, -11.792], [-2.046, 6.28, -11.442], [-4.178, 10.417, -10.423], [0.1, 2.116, -10.281], [-4.345, 6.318, -10.286], [0.125, 6.233, -10.084], [-4.154, 12.506, -8.752], [-4.215, 8.416, -8.7], [-4.185, 4.236, -8.645], [0.014, 4.102, -8.58], [-2.116, 8.362, -7.308], [-6.278, 8.357, -7.307], [2.134, 4.154, -7.289], [-2.099, 4.2, -7.263], [-2.089, 6.288, -5.9], [-6.266, 6.275, -5.916], [-6.26, 10.433, -5.906], [2.087, 6.256, -5.909], [0.0, 6.264, -4.326], [-4.176, 6.264, -4.326], [-4.176, 10.439, -4.326], [0.0, 2.088, -4.326], [-4.176, 4.176, -2.748], [-4.176, 8.351, -2.748], [0.0, 0.0, -2.748], [0.0, 4.176, -2.748], [-2.088, 8.351, -1.374], [-6.264, 8.351, -1.374], [2.088, 4.176, -1.374], [-2.088, 4.176, -1.374], [-2.088, 6.264, 0.0], [-6.264, 6.264, 0.0], [-6.264, 10.439, 0.0], [2.088, 6.264, 0.0], [0.0, 6.264, 1.579], [-4.176, 6.264, 1.579], [-4.176, 10.439, 1.579], [0.0, 2.088, 1.579], [-4.176, 4.176, 3.158], [-4.176, 8.351, 3.158], [0.0, 0.0, 3.158], [0.0, 4.176, 3.158], [-2.088, 8.351, 4.531], [-6.264, 8.351, 4.531], [2.088, 4.176, 4.531], [-2.088, 4.176, 4.531], [-2.131, 6.263, 5.908], [-6.311, 6.256, 5.896], [-6.243, 10.439, 5.924], [2.146, 6.273, 5.893], [0.019, 6.263, 7.401], [-4.255, 6.277, 7.494], [0.041, 2.082, 7.527], [-4.172, 10.434, 7.565], [0.124, 4.251, 9.026], [-4.163, 4.14, 8.99], [-4.302, 8.319, 9.141], [-8.323, 8.353, 9.162], [-2.022, 4.109, 10.243], [-2.135, 7.959, 10.326], [2.16, 4.273, 10.579], [-6.334, 8.63, 10.617], [-1.289, 2.236, 11.623], [-1.937, 5.936, 11.823], [1.71, 2.406, 12.172], [-2.732, 9.146, 12.278], [-6.561, 7.511, 12.757], [-0.364, 5.046, 13.444], [-2.503, 2.949, 13.531], [-3.411, 6.123, 13.763], [-1.25, 8.054, 13.845], [-0.183, 2.736, 14.021], [1.911, 4.838, 14.111], [0.134, 0.341, 13.996], [-5.394, 10.073, 14.157], [-3.007, 9.76, 14.697], [-5.006, 7.698, 14.76], [-1.933, 4.527, 15.276], [0.147, 6.599, 15.303], [-2.552, 7.289, 15.694], [-4.63, 5.168, 15.676], [-4.819, 11.606, 15.904], [-6.921, 9.518, 15.901], [0.575, 4.087, 16.252], [-1.464, 1.969, 16.326], [-4.321, 9.052, 16.98], [-6.443, 6.979, 16.847], [-1.842, 8.698, 17.442], [-4.001, 6.593, 17.428], [-1.155, 5.835, 17.643], [-3.221, 3.725, 17.657], [1.901, 2.786, 17.61], [-0.47, 0.999, 18.299], [1.079, 5.646, 18.244], [-0.996, 3.627, 18.332], [-4.49, 11.267, 18.878], [-6.565, 9.176, 18.849], [-3.668, 8.38, 19.211], [-6.268, 6.794, 19.178], [-1.182, 7.97, 19.564], [-3.288, 5.902, 19.527], [2.098, 4.693, 20.171], [0.03, 2.574, 20.228], [-0.733, 5.396, 20.391], [-2.768, 3.32, 20.392], [-3.014, 9.773, 20.923], [-5.054, 7.691, 20.932], [-5.81, 10.507, 21.094], [-7.881, 8.392, 21.141], [-2.5, 7.198, 21.791], [-4.601, 5.12, 21.735], [0.484, 6.299, 22.127], [-2.119, 4.713, 22.109], [0.779, 3.911, 22.462], [-1.296, 1.819, 22.434], [-4.789, 9.443, 23.007], [-6.852, 7.412, 23.048], [3.036, 3.735, 23.016], [0.694, 1.908, 23.652], [-2.554, 9.354, 23.668], [-4.634, 7.221, 23.703], [-1.799, 6.533, 23.903], [-3.972, 4.466, 23.873], [0.671, 6.14, 24.45], [-1.473, 4.053, 24.34]]}, "structure_relaxed_in_r2scan": {"lattice_angstrom": [[4.176, 4.176, 0.0], [-8.351, 8.351, 0.0], [2.782, -2.266, 41.645]], "species": ["Re", "Re", "Re", "Re", "Re", "Re", "Re", "Re", "Re", "Re", "P", "P", "Re", "Re", "P", "P", "P", "P", "As", "As", "Ga", "Ga", "Ga", "Ga", "Sb", "Sb", "Sb", "Sb", "Ga", "Ga", "Ga", "Ga", "As", "As", "As", "As", "Ga", "Ga", "Ga", "Ga", "Sb", "Sb", "Sb", "Sb", "Ga", "Ga", "Ga", "Ga", "As", "As", "As", "As", "Ga", "Ga", "Ga", "Ga", "Sb", "Sb", "Sb", "Sb", "Ga", "Ga", "Ga", "Ga", "As", "As", "As", "As", "Ga", "Ga", "Ga", "Ga", "Sb", "Sb", "Sb", "Sb", "Ga", "Ga", "Ga", "Ga", "As", "As", "As", "As", "Ga", "Ga", "Ga", "Ga", "Ga", "P", "P", "P", "P", "Re", "Re", "P", "P", "Re", "Re", "Re", "Re", "Re", "Re", "Re", "Re", "Re", "Re", "Re", "Re", "P", "P", "Re", "Re", "P", "P", "P", "P", "Re", "Re", "P", "P", "Re", "Re", "Re", "Re", "Re", "Re", "Re", "Re", "Re", "Re", "Re", "Re", "P", "P", "Re", "Re", "P", "P", "P", "P", "Re", "Re", "P", "P", "Re", "Re"], "cartesian_positions_angstrom": [[1.24, 5.022, -16.733], [-0.819, 2.878, -16.648], [-1.62, 5.78, -16.381], [-3.7, 3.658, -16.356], [-3.903, 10.168, -15.958], [-5.976, 8.012, -15.951], [1.735, 2.453, -15.694], [-0.403, 0.335, -15.612], [-3.462, 7.61, -15.093], [-1.357, 9.657, -15.06], [-3.199, 5.251, -14.684], [-0.319, 6.57, -14.519], [-0.073, 4.186, -14.568], [-2.125, 2.108, -14.413], [-7.307, 7.33, -14.09], [-5.084, 9.2, -14.056], [0.238, 1.937, -13.841], [2.131, 3.974, -13.777], [-1.834, 7.903, -13.224], [-1.923, 4.35, -12.904], [2.112, 2.186, -12.082], [-2.036, 10.305, -12.192], [2.126, 6.222, -11.788], [-2.058, 6.298, -11.357], [-4.117, 10.394, -10.424], [0.094, 2.099, -10.244], [-4.355, 6.309, -10.248], [0.148, 6.223, -10.074], [-4.145, 12.47, -8.744], [-4.204, 8.416, -8.682], [-4.17, 4.224, -8.626], [0.016, 4.097, -8.559], [-2.108, 8.354, -7.296], [-6.275, 8.358, -7.296], [2.142, 4.142, -7.281], [-2.088, 4.199, -7.242], [-2.087, 6.288, -5.893], [-6.263, 6.268, -5.917], [-6.262, 10.426, -5.9], [2.09, 6.247, -5.911], [0.0, 6.264, -4.326], [-4.176, 6.264, -4.326], [-4.176, 10.439, -4.326], [0.0, 2.088, -4.326], [-4.176, 4.176, -2.748], [-4.176, 8.351, -2.748], [0.0, 0.0, -2.748], [0.0, 4.176, -2.748], [-2.088, 8.351, -1.374], [-6.264, 8.351, -1.374], [2.088, 4.176, -1.374], [-2.088, 4.176, -1.374], [-2.088, 6.264, 0.0], [-6.264, 6.264, 0.0], [-6.264, 10.439, 0.0], [2.088, 6.264, 0.0], [0.0, 6.264, 1.579], [-4.176, 6.264, 1.579], [-4.176, 10.439, 1.579], [0.0, 2.088, 1.579], [-4.176, 4.176, 3.158], [-4.176, 8.351, 3.158], [0.0, 0.0, 3.158], [0.0, 4.176, 3.158], [-2.088, 8.351, 4.531], [-6.264, 8.351, 4.531], [2.088, 4.176, 4.531], [-2.088, 4.176, 4.531], [-2.122, 6.263, 5.91], [-6.304, 6.25, 5.898], [-6.245, 10.439, 5.931], [2.156, 6.278, 5.895], [0.03, 6.281, 7.39], [-4.244, 6.275, 7.488], [0.044, 2.086, 7.534], [-4.165, 10.434, 7.551], [0.148, 4.273, 9.021], [-4.163, 4.144, 8.994], [-4.314, 8.319, 9.122], [-8.292, 8.345, 9.156], [-2.011, 4.126, 10.232], [-2.145, 7.993, 10.309], [2.188, 4.295, 10.556], [-6.318, 8.701, 10.613], [-1.258, 2.252, 11.608], [-1.948, 5.971, 11.789], [1.69, 2.517, 12.226], [-2.736, 9.232, 12.247], [-6.588, 7.533, 12.73], [-0.4, 5.058, 13.446], [-2.581, 2.985, 13.476], [-3.493, 6.152, 13.687], [-1.206, 7.995, 13.795], [-0.228, 2.742, 14.024], [1.869, 4.867, 14.097], [0.092, 0.352, 13.979], [-5.391, 10.052, 14.117], [-3.05, 9.815, 14.664], [-5.074, 7.718, 14.734], [-1.971, 4.519, 15.256], [0.147, 6.599, 15.326], [-2.592, 7.291, 15.618], [-4.648, 5.165, 15.613], [-4.843, 11.623, 15.886], [-6.963, 9.537, 15.879], [0.588, 4.061, 16.224], [-1.473, 1.956, 16.32], [-4.326, 9.047, 16.959], [-6.45, 6.972, 16.83], [-1.86, 8.698, 17.394], [-3.994, 6.575, 17.387], [-1.189, 5.839, 17.592], [-3.263, 3.753, 17.616], [1.894, 2.782, 17.617], [-0.476, 0.974, 18.269], [1.04, 5.68, 18.248], [-1.051, 3.651, 18.359], [-4.493, 11.248, 18.863], [-6.573, 9.162, 18.821], [-3.699, 8.376, 19.195], [-6.225, 6.737, 19.157], [-1.213, 7.96, 19.522], [-3.297, 5.902, 19.497], [2.089, 4.686, 20.144], [0.022, 2.546, 20.196], [-0.738, 5.397, 20.337], [-2.804, 3.307, 20.361], [-2.996, 9.749, 20.912], [-5.058, 7.656, 20.932], [-5.832, 10.516, 21.061], [-7.89, 8.37, 21.119], [-2.49, 7.151, 21.789], [-4.58, 5.085, 21.735], [0.346, 6.401, 22.112], [-2.075, 4.66, 22.082], [0.753, 3.911, 22.428], [-1.322, 1.818, 22.38], [-4.746, 9.393, 22.899], [-6.824, 7.333, 22.973], [3.01, 3.742, 22.982], [0.727, 1.853, 23.485], [-2.529, 9.29, 23.67], [-4.614, 7.195, 23.688], [-1.81, 6.497, 23.913], [-3.953, 4.416, 23.885], [0.651, 6.099, 24.426], [-1.472, 4.014, 24.318]]}}], "notes_on_the_results": {"notes": ["at electron barriers under 0.19 eV the Fermi level is inside r²SCAN's own conduction band, whose electrons may hold the barrier up", "the search could add or remove atoms at the chemical potentials given, as if from a reservoir, and the interface energy includes what that gained; had the two crystals been their only source, with pure elements left over or the alloy's proportions shifted, the same cells would give 1.62 J/m², or less if those elements reacted in turn", "along (001) this ordered alloy is a stack of pure planes, and the search tried only three of each face's four endings, so which parent compound's layer meets the contact, and a surplus of up to a plane, may come from that limit or from only a slight preference"]}, "run_times": ["structure search with the learned potential PET-MAD, 2 runs (147 to 166 atoms): 798 to 880 s each on 16 vCPUs (AMD EPYC).", "r²SCAN relaxation in our DFT code (147 atoms): 638 s on 16 vCPUs (Intel Xeon).", "r²SCAN single point in our DFT code (147 atoms): 613 s on 16 vCPUs (AMD EPYC)."]}